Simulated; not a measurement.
{"series": "Exchange of X in Ru(CO)2X2 with H2, in the gas", "what_changes": "the ligand X", "about": "These values are gathered from the members' own records, and the series may have further members that aren't given here. A pair of members is compared in the methods that have both. The methods disagree on it if two put it in opposite orders, each by more than any stated margin, and it's otherwise too close to tell if one is within that margin. Signs are counted likewise. A percentage is null where the mean size is within the margin. Agreement between methods doesn't show that they're right.", "quantities": [{"quantity": "the reaction's enthalpy at 298 K, in kJ/mol", "methods_and_checks": ["Single points, in Gaussian bases, on PBE0-D3(BJ) structures, with shared vibrational and spin–orbit terms. CCSD(T) is in a triple-zeta basis, with MP2's correction to quadruple zeta. A member may never have been made. The check that follows covers only the members that are marked as within it. On 30 measured exchange enthalpies (nearly all the mean, per ligand, of replacing all of a centre's halides, methyls or hydrides with HF or water), ωB97M-V is off by a mean of 5 kJ/mol (11%), and passes the marks that were set beforehand."], "members": [{"member": "Ru(allyl)2(CO)2 (X = allyl, allyl)", "ωB97M-V": 24.8, "PBE0-D3(BJ)": 24.7, "r²SCAN-D4": 27.8, "ωB97M(2)": 48.5, "CCSD(T)": 36.7}, {"member": "Ru(acac)2(CO)2 (X = acac, acetylacetonato)", "ωB97M-V": 61.2, "PBE0-D3(BJ)": 40.6, "r²SCAN-D4": 65.7, "ωB97M(2)": 70.0, "CCSD(T)": 59.5}, {"member": "Ru(hfac)2(CO)2 (X = hfac, hexafluoroacetylacetonato)", "ωB97M-V": 76.7, "PBE0-D3(BJ)": 55.2, "r²SCAN-D4": 80.4, "ωB97M(2)": 84.7}, {"member": "Ru(thd)2(CO)2 (X = thd, 2,2,6,6-tetramethyl-3,5-heptanedionato)", "ωB97M-V": 70.8, "PBE0-D3(BJ)": 48.8, "r²SCAN-D4": 72.4, "ωB97M(2)": 78.9}, {"member": "Ru(Me-amd)2(CO)2 (X = Me-amd, N,N'-dimethylacetamidinato)", "ωB97M-V": 50.8, "PBE0-D3(BJ)": 47.5, "r²SCAN-D4": 59.2, "ωB97M(2)": 68.3, "CCSD(T)": 61.6}, {"member": "Ru(iPr-amd)2(CO)2 (X = iPr-amd, N,N'-diisopropylacetamidinato)", "ωB97M-V": 69.3, "PBE0-D3(BJ)": 58.2, "r²SCAN-D4": 70.1, "ωB97M(2)": 85.7}, {"member": "Ru(tBu-amd)2(CO)2 (X = tBu-amd, N,N'-di-tert-butylacetamidinato)", "ωB97M-V": 61.6, "PBE0-D3(BJ)": 42.5, "r²SCAN-D4": 54.6, "ωB97M(2)": 75.9}], "agreement": {"margin": 4.0, "all methods": {"on_each_member's_sign": {"agree": 7, "disagree": 0}, "on_each_pair's_order": {"agree": 14, "disagree": 3, "too_close_to_tell": 4}}, "PBE0-D3(BJ) against ωB97M-V": {"on_each_member's_sign": {"agree": 7, "disagree": 0}, "on_each_pair's_order": {"agree": 15, "disagree": 2, "too_close_to_tell": 4}, "mean_difference": -14.0, "mean_absolute_difference_as_percent_of_the_mean_size": 23.5, "mean_absolute_difference_in_changes_between_members_as_percent_of_their_mean_size": 54.8}, "r²SCAN-D4 against ωB97M-V": {"on_each_member's_sign": {"agree": 7, "disagree": 0}, "on_each_pair's_order": {"agree": 18, "disagree": 1, "too_close_to_tell": 2}, "mean_difference": 2.14, "mean_absolute_difference_as_percent_of_the_mean_size": 7.0, "mean_absolute_difference_in_changes_between_members_as_percent_of_their_mean_size": 27.3}, "ωB97M(2) against ωB97M-V": {"on_each_member's_sign": {"agree": 7, "disagree": 0}, "on_each_pair's_order": {"agree": 16, "disagree": 0, "too_close_to_tell": 5}, "mean_difference": 13.8, "mean_absolute_difference_as_percent_of_the_mean_size": 23.3, "mean_absolute_difference_in_changes_between_members_as_percent_of_their_mean_size": 36.1}, "CCSD(T) against ωB97M-V": {"on_each_member's_sign": {"agree": 3, "disagree": 0}, "on_each_pair's_order": {"agree": 2, "disagree": 0, "too_close_to_tell": 1}, "mean_difference": 7.0, "mean_absolute_difference_as_percent_of_the_mean_size": 17.8, "mean_absolute_difference_in_changes_between_members_as_percent_of_their_mean_size": 37.4}}}, {"quantity": "the saddle point's enthalpy over the separate reactants at 298 K, in kJ/mol", "methods_and_checks": ["Single points, in Gaussian bases, on PBE0-D3(BJ) structures, with shared vibrational and spin–orbit terms. CCSD(T) is in a triple-zeta basis, with MP2's correction to quadruple zeta. A member may never have been made. The check that follows covers only the members that are marked as within it. A check on 9 measured activation energies (of β-hydride elimination from alkyls of B, Al and Ga, and of the decay of SiH4, Si2H6 and GeH4) missed its marks, as only 5 gave a saddle in PBE0. With ωB97M-V added for such saddles, 9 of the same cases give one, and ωB97M-V is off by a mean of 10 kJ/mol (6.3%), and most on Si2H6, whose saddle lies under its products. Its changes between like molecules are 83% off, and too few are clear for a verdict. Any complex of the two reactants isn't calculated here. Where a Lewis acid meets a base such as NH3 or H2O, the barrier from their complex can be higher by 100 kJ/mol or more."], "members": [{"member": "Ru(allyl)2(CO)2 (X = allyl, allyl)", "note": "Oxidative addition followed by reductive elimination, a common path on a centre with d electrons to spare, wasn't searched.", "ωB97M-V": 111.7, "PBE0-D3(BJ)": 105.6, "r²SCAN-D4": 110.3, "ωB97M(2)": 124.3, "CCSD(T)": 116.2}, {"member": "Ru(hfac)2(CO)2 (X = hfac, hexafluoroacetylacetonato)", "note": "PBE0-D3(BJ) gave no saddle here that could be followed down to both sides, so for this barrier the structures and vibrations of the saddle and the reactants are ωB97M-V's. In enthalpy the saddle lies below the separate products, so parting those takes more than this barrier. Oxidative addition followed by reductive elimination, a common path on a centre with d electrons to spare, wasn't searched.", "ωB97M-V": 73.8, "PBE0-D3(BJ)": 64.0, "r²SCAN-D4": 70.8, "ωB97M(2)": 77.5}, {"member": "Ru(thd)2(CO)2 (X = thd, 2,2,6,6-tetramethyl-3,5-heptanedionato)", "note": "Oxidative addition followed by reductive elimination, a common path on a centre with d electrons to spare, wasn't searched. ", "ωB97M-V": 154.2, "PBE0-D3(BJ)": 148.5, "r²SCAN-D4": 157.9, "ωB97M(2)": 165.7}, {"member": "Ru(Me-amd)2(CO)2 (X = Me-amd, N,N'-dimethylacetamidinato)", "note": "Oxidative addition followed by reductive elimination, a common path on a centre with d electrons to spare, wasn't searched.", "ωB97M-V": 94.9, "PBE0-D3(BJ)": 92.6, "r²SCAN-D4": 88.7, "ωB97M(2)": 102.2, "CCSD(T)": 100.9}, {"member": "Ru(iPr-amd)2(CO)2 (X = iPr-amd, N,N'-diisopropylacetamidinato)", "note": "Oxidative addition followed by reductive elimination, a common path on a centre with d electrons to spare, wasn't searched.", "ωB97M-V": 120.7, "PBE0-D3(BJ)": 116.5, "r²SCAN-D4": 112.5, "ωB97M(2)": 127.4}, {"member": "Ru(tBu-amd)2(CO)2 (X = tBu-amd, N,N'-di-tert-butylacetamidinato)", "note": "Oxidative addition followed by reductive elimination, a common path on a centre with d electrons to spare, wasn't searched.", "ωB97M-V": 146.3, "PBE0-D3(BJ)": 135.7, "r²SCAN-D4": 132.1, "ωB97M(2)": 149.8}], "agreement": {"margin": 4.0, "all methods": {"on_each_member's_sign": {"agree": 6, "disagree": 0}, "on_each_pair's_order": {"agree": 14, "disagree": 0, "too_close_to_tell": 1}}, "PBE0-D3(BJ) against ωB97M-V": {"on_each_member's_sign": {"agree": 6, "disagree": 0}, "on_each_pair's_order": {"agree": 15, "disagree": 0}, "mean_difference": -6.45, "mean_absolute_difference_as_percent_of_the_mean_size": 5.5, "mean_absolute_difference_in_changes_between_members_as_percent_of_their_mean_size": 10.4}, "r²SCAN-D4 against ωB97M-V": {"on_each_member's_sign": {"agree": 6, "disagree": 0}, "on_each_pair's_order": {"agree": 14, "disagree": 0, "too_close_to_tell": 1}, "mean_difference": -4.88, "mean_absolute_difference_as_percent_of_the_mean_size": 5.2, "mean_absolute_difference_in_changes_between_members_as_percent_of_their_mean_size": 20.0}, "ωB97M(2) against ωB97M-V": {"on_each_member's_sign": {"agree": 6, "disagree": 0}, "on_each_pair's_order": {"agree": 14, "disagree": 0, "too_close_to_tell": 1}, "mean_difference": 7.55, "mean_absolute_difference_as_percent_of_the_mean_size": 6.5, "mean_absolute_difference_in_changes_between_members_as_percent_of_their_mean_size": 12.3}, "CCSD(T) against ωB97M-V": {"on_each_member's_sign": {"agree": 2, "disagree": 0}, "on_each_pair's_order": {"agree": 1, "disagree": 0}, "mean_difference": 5.25, "mean_absolute_difference_as_percent_of_the_mean_size": 5.1, "mean_absolute_difference_in_changes_between_members_as_percent_of_their_mean_size": 8.9}}}]}